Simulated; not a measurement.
{"formula": "La2TiO5", "space_group": "Pnma", "property": "point defect", "of": {"defect": "Ti vacancy"}, "method": {"name": "r²SCAN supercell at one k-point, searched from several starting structures in PBEsol, corrected for its size, and set against HSE06's band edges", "program": "VASP 6.6.1, with our DFT code for the band edges and the permittivity, and pydefect 0.10.1 for the correction", "known_error": "This sort of defect wasn't checked systematically, but donors' levels deeper than 0.1 eV were 0.4 eV from measured ones on average, and anion vacancies' 0.6 eV; formation energies were 0.5 eV off for Schottky and Frenkel pairs, nearly all in halides, and a like calculation of neutral oxygen vacancies was 0.8 eV off."}, "notes": ["Charges from +4 to −4 were calculated, in a supercell of 96 atoms whose images lie 11.0 Å apart. There, at one mean-value k-point, away from Γ, VASP relaxed 71 defect structures with PBEsol, and then, with r²SCAN, the best at each charge that the defect held. A relaxation stops, often at its first step in the second functional, once it is predicted to gain under 4 meV more in the first or 8 meV in the second, and that gain is counted. One that runs out of steps may have up to 50 meV left. The size correction (after Kumagai and Oba) uses a static permittivity of 15 to 72 by axis.", "Only the nearest neighbours are listed, so longer bonds may be left out.", "The remaining notes are on the crystal's structure and ground state.", "In a wide-gap oxide of Ti, V, Nb, Ta, Mo or W, the gap in r²SCAN is typically 0 to 15% below the measured edge of absorption, by our tests."], "caution": "Some of these results are doubtful; see the notes after them.", "structure": {"cell": {"a": 11.038, "b": 3.929, "c": 11.431}, "sites": [["La", "4c", 0.096, 0.25, 0.2157], ["La", "4c", 0.1364, 0.25, 0.5608], ["Ti", "4c", 0.1935, 0.25, 0.8722], ["O", "4c", 0.0385, 0.25, 0.8299], ["O", "4c", 0.2264, 0.25, 0.0337], ["O", "4c", 0.2618, 0.25, 0.3758], ["O", "4c", 0.2811, 0.25, 0.7298], ["O", "4c", 0.4915, 0.25, 0.102]], "relaxed_in": "r²SCAN", "starting_structure": "a measured one from the Crystallography Open Database"}, "values": {"stable_charges": null, "transition_levels": null, "formation_energy_with_fermi_level_at_valence_band_top_eV": null, "formation_energy_with_fermi_level_in_mid_gap_eV": null}, "ground_state": {"method": "r²SCAN", "program": "our DFT code", "energy_above_hull_meV_per_atom": 0, "magnetic_order": "none"}, "notes_on_the_results": {"notes": ["The band edges are HSE06's, by our DFT code, 5.1 eV apart. Aligned by the mean electrostatic potential, HSE06's valence-band top lies 0.69 eV below r²SCAN's, and its conduction-band bottom 0.60 eV above r²SCAN's, whose gap is 3.84 eV with the supercell's settings. Unless it is said below, a deep level stays put while those edges move, so its depth changes by that edge's shift.", "The defect's levels aren't settled, since at a charge of +1 a run didn't finish or didn't settle.", "The study goes on without counting those runs of the defect, so none of the numbers below is settled. As the Fermi level rises through the gap, the defect's charge goes from +4 to +3, then +1, then −1, then −4. (+4/+3) lies 1.02 eV above the valence-band top and 4.10 eV below the conduction-band bottom. (+3/+1) lies 1.15 eV above the valence-band top and 3.97 eV below the conduction-band bottom. It takes more than one electron at once, but there the charge +2 lies 0.08 eV higher, so near that a negative U isn't shown. (+1/−1) lies 1.73 eV above the valence-band top and 3.39 eV below the conduction-band bottom. It takes more than one electron at once (negative U), and there the charge 0 lies 0.26 eV higher. (−1/−4) lies 1.89 eV above the valence-band top and 3.23 eV below the conduction-band bottom. It takes more than one electron at once (negative U), and there the charge −2 lies 0.30 eV higher and −3 lies 0.39 eV higher.", "At a charge of −4, its 5 nearest O (at first 1.78 to 2.03 Å away) move by 0.2 to 0.5 Å outwards. At a charge of −1, with one unpaired electron and 95% of the atoms' spin on two O, one O atom nearby moves 1.9 Å, and then has 1 O at 1.34 Å. At a charge of +1, with one unpaired electron and 95% of the atoms' spin on three O, one O atom nearby moves 1.7 Å, into the empty site, and then has 2 O at 1.34 to 1.37 Å. At a charge of +3, with one unpaired electron and 89% of the atoms' spin on four O, one O atom nearby moves 1.9 Å, into the empty site, and then has 2 O at 1.41 Å, while one other O atom moves 1.7 Å, and 5 atoms have between them formed 3 O–O bonds of 1.41 Å. At a charge of +4, one O atom nearby moves 1.8 Å, into the empty site, and then has 2 O at 1.34 to 1.38 Å, while one other O atom moves 1.7 Å, and 5 atoms have between them formed 3 O–O bonds of 1.34 to 1.38 Å.", "Formation energy, not settled: 1.64 eV with the Fermi level in mid-gap (−0.57 eV at the valence-band top and −8.61 eV at the conduction-band bottom), under the conditions of growth that favour the defect most, with a chemical potential, counted from the element at 0 K, of −8.81 eV for Ti, in equilibrium with O₂ gas at 1000 K and 1 bar and solid La₂O₃ from the Materials Project. Under the conditions that favour it least, it costs 8.27 eV more. Where the energy is below zero, the defect would form until it had moved the Fermi level.", "At a charge of −1 the defect can capture an electron from the conduction-band bottom, which frees 2.94 eV. Its luminescence isn't settled, since its levels aren't, so these numbers are only for information. The atoms then rearrange, by 12.2 amu^½ Å in mass-weighted distance, and give 1.56 eV to phonons, so the emission peaks at 1.38 eV. Of that relaxation, 0.40 eV is the correction for the cell's size, mostly for the ions' polarisation beyond it. The motion and its forces are only those within the cell. An atom moves by 1.5 Å or more, so that distance is too long if a like site lies nearer. By the forces that set off that motion, the phonons' mean energy is 77 meV, and so the Huang–Rhys factor is 20. That makes the band 0.81 eV wide at half its height in the cold, and 0.86 eV at 300 K. The two states' parabolas cross 0.31 eV up, which is the classical barrier to capture without light. Any error in HSE06's gap passes into these energies. This capture is at the level (−1/−2), 2.19 eV above the valence-band top and 2.94 eV below the conduction-band bottom. That isn't among the levels above, since the state at a charge of −2 misses being stable by 0.30 eV where it comes nearest. In that state, one O atom nearby moves 1.0 Å, and then has 1 O at 1.51 Å, while one other O atom moves 0.5 Å towards the site.", "At a charge of +4 and +1 at least one starting structure didn't settle, or rearranged the whole cell, and is left out. At a charge of −2 or above, the vacancy's holes can bond the anions around it in many ways. So further starting structures brought those anions together, or moved one towards the empty site. The most promising new structures, if any, were also relaxed in r²SCAN, and count where it finds them clearly lower. A still lower one isn't ruled out."]}, "run_times": {"this_property": ["Our DFT code, r²SCAN single point (32 atoms, 20 k-points): 21 s on 4 vCPUs (AMD EPYC).", "Our DFT code, HSE06 single point with band energies (32 atoms, 12 k-points, bands at 2 k-points): 4.9 min on 16 vCPUs (AMD EPYC).", "Our DFT code, r²SCAN single point with band energies (32 atoms, 48 k-points, bands at 4 k-points): 12 s on 16 vCPUs (AMD EPYC).", "Our DFT code, r²SCAN DFPT Γ-point phonons, permittivity and Born charges with their ground state (32 atoms, 20 k-points, further k-points of its own for the field's response): 1.9 min on 16 vCPUs (AMD EPYC).", "pydefect, finite-size charge corrections, 73 runs: 2 to 5 s each on 4 vCPUs, summing to 3.6 min.", "Its runs, timed or not, include those on the perfect crystal, and any on an element, but not those behind its hull of competing phases."]}}